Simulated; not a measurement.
{"formula": "BaZnGa", "space_group": "C2/m", "property": "optical response and colour of a metal", "method": {"name": "r²SCAN", "program": "dft", "known_error": "In our tests on 21 metals, its reflectance near 633 nm missed the measured one by 4 percentage points in the median, but by 19 to 28 in copper, TiN and AuAl₂, and in an earlier test by 38 in VN."}, "notes": ["The spectrum is that of independent particles, without local fields or spin–orbit coupling. The free electrons' damping isn't calculated, but taken as 0.1 eV. The transitions between bands are smeared by 0.1 eV, and their lifetimes, which would smooth peaks and dips, are left out.", "A reflectance is a flat surface's at normal incidence, and the colour is that of its mirror reflection in daylight. They and ε are means over polarisations. The film is free-standing and has that mean ε, and the sunlight is AM1.5G. The sphere is far smaller than the wavelength, and a value for a range is a mean over photon energy. The dip is the lowest clear local minimum from 390 to 750 nm, and its place is only rough.", "The lowest plasmon is taken as the first energy at which ε₁ rises through zero with an ε₂ under 2, or under 5 if that zero is sharp. The strongest peak of energy loss can lie far higher. Over 8 eV ε₁ often grazes zero, so the plasmon can be many eV wide, and another zero could have counted. Its energy hasn't been tested against measurement."], "values": {"unscreened_plasma_energy_of_free_electrons_eV": 3.46, "least_unscreened_plasma_energy_over_polarisations_eV": 2.71, "polarisation_of_plasmon_and_onset": "in the direction in which the crystal conducts best", "lowest_plasmon_eV": 9.99, "interband_onset_eV": null, "reflectance_percent": {"450 nm": 46, "550 nm": 47, "633 nm": 44, "650 nm": 44}, "permittivity_at_633_nm": {"ε1": 3.1, "ε2": 14}, "dip_in_reflectance": {"wavelength_nm": 660, "reflectance_percent": 44}, "interband_ε2": {"0.5 eV": 31, "0.75 eV": 30, "1 eV": 27, "1.25 eV": 21, "1.5 eV": 15, "2 eV": 14, "3 eV": 13, "5 eV": 5.0}, "colour_CIELAB": {"L*": 74, "a*": -1, "b*": 1, "C*": 1}, "sunlight_absorbed_by_an_opaque_piece_percent": 49, "daylight_through_a_10_nm_film_percent": 31, "width_of_hyperbolic_range_eV": 0.0, "absorption_of_a_small_sphere_in_water_um2_per_um3": {"400 to 700 nm": 16, "700 to 1350 nm": 7.6}, "mean_interband_ε2_from_800_to_2500_nm": 25}, "structure": {"cell": {"a": 11.754, "b": 4.428, "c": 7.94, "beta": 127.93}, "sites": [["Ba", "4i", 0.064, 0, 0.3354], ["Zn", "4i", 0.2804, 0, 0.1599], ["Ga", "4i", 0.3563, 0, 0.9156]], "relaxed_in": "r²SCAN", "starting_structure": "a calculated one from the Alexandria database"}, "ground_state": {"method": "r²SCAN", "program": "dft", "energy_above_hull_meV_per_atom": 31, "magnetic_order": "none"}, "notes_on_the_results": {"notes": ["The free electrons' plasma energy is 3.46 eV (3.8 at 11° from a, 3.8 along b and 2.7 at 27° from c). The plasmon is given for light polarised in the direction in which the crystal conducts best. That polarisation's ε₁ first rises through zero at 1.72 eV, but with an ε₂ of 13 that is too damped to count as a plasmon. The lowest zero that is sharp, or has little loss, is the plasmon at 9.99 eV.", "For light polarised in the direction in which the crystal conducts best, the ε₂ of the transitions between bands is already over 1 at 0.3 eV, the lowest energy that is looked at, so no onset is given. A clear window, in which it stays under 1 just above the plasmon, is looked for only where the plasmon lies under 5 eV.", "At 633 nm, by axis, ε is −0.41 + 17i along b, 2.0 + 15i at 13° from a and 7.6 + 10i at 25° from c. Depending on the polarisation, the reflectance runs from 35 to 51%, a contrast of 16 points.", "The absorption of a small sphere of it in water has no strong, clear peak between 0.5 and 5 eV, but rises to 111 μm² per μm³ by 5 eV. The sphere's plasmon needs ε₁ near −3.5 and a small ε₂.", "From 0.58 eV to 3.92 eV, ε₁ is negative for one polarisation and positive for another. But to count as hyperbolic it has to be larger in size than ε₂ in both, and no such range is 0.05 eV wide. Within that stretch it comes nearest at 1.46 eV, where ε is −6.6 + 17i along a and 3.7 + 9.3i perpendicular to the ab plane."]}, "run_times": {"this_property": ["r²SCAN single point with independent-particle optics (6 atoms, 400 k-points, 200-point k-mesh for the optics, 92 bands, k·p interpolation between the k-points): 88 s on 4 vCPUs (Intel Xeon)."]}}